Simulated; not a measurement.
{"material": "amorphous SiO₂/largely crystalline HfO₂ with an oxide layer of 50% Mo and 50% Y", "family": "dipole layers between amorphous silica and largely crystalline hafnia", "design": {"dopant": "Y", "codopant": "Mo", "share": 50}, "added_cations_1e14_per_cm2": {"Mo": 3.63, "Y": 3.63}, "method": "Learned potentials made this structure. NEP89 quenched the two films, and PET-MAD relaxed them, and then, with every mass set to 25 u, melted the middle of the stack at 5000 K, held it at 3200 K for 4.5 ps, cooled it to 1400 K in 9 ps and then to 100 K, and relaxed it. r²SCAN at 500 eV (PAW, Γ point, dipole correction) then relaxed it for up to 12 steps, towards 0.12 eV/Å. Atoms tagged 0 stayed where the potentials put them, and those tagged 2 moved as one body. The undoped stacks' and crystalline oxides' values were calculated beforehand in the DFT code, with the same PAW files. A threshold shift is the vacuum step of a blank, which is the same stack with a layer of HfO₂, less this stack's.", "check_against_measurements": "This method missed its check: for six elements, differences between mean shifts were 0.32 V off, where 0.25 was allowed and predicting no change gives 0.44. That supports a large change's direction, and not its size. The other quantities are unchecked. No measured shift was compared for Mo. Measured with Y alone, in other stacks: −0.14 V for 0.1 nm of its oxide, and −0.22 V for 0.7 nm (Zheng et al., IEEE Transactions on Electron Devices, 2022).", "limits": "There is no silicon channel, gate metal or fixed charge, and the layer was put at the interface by hand. The potentials have no explicit long-range electrostatics. PET-MAD's energies favour large dipoles more than r²SCAN's do, so it probably exaggerates differences between layers. The slab's free faces can set its gap. The melt's height is fixed by an assumed volume for each oxide, which the added thickness mostly repeats.", "note": "This is one small glass. Its step scatters from glass to glass by 0.6 to 1.2 V, depending on the layer, so only the mean of many is a prediction. A state's shares are as the DFT code divides it among the atoms, and another division would give other shares.", "zero_of_the_shifts": "The blank only adds HfO₂ to HfO₂, which should shift nothing, yet its vacuum step lies 0.26 ± 0.05 V from that of the stack with no layer, for an unknown cause. So the zero of these shifts is unsure by about that much, and those from the blank were mostly more negative than the measured ones. This layer's mean shift is negative from the blank and positive from the stack with no layer, so the calculation doesn't show which way it moves a threshold.", "threshold_shift_of_all_cells_V": {"mean": -0.226, "standard_error": 0.074, "cells": 128, "mean_from_the_stack_with_no_layer": 0.039}, "r2SCAN": {"vacuum_step_hafnia_less_silica_eV": 0.207, "slab_gap_eV": 1.818, "highest_filled_state_shares": {"O": 0.95, "Si": 0.0, "Hf": 0.05, "Y": 0.0, "Mo": 0.0}, "lowest_empty_state_shares": {"O": 0.41, "Si": 0.01, "Hf": 0.0, "Y": 0.02, "Mo": 0.56}, "threshold_shift_V": -1.352, "largest_force_left_eV_per_angstrom": 0.096, "dopants": {"Mo": {"effective_coordination_number": 4.08, "oxygen_bond_angstrom": 1.797, "share_of_its_oxygens_on_Si": 0.22, "share_of_its_oxygens_on_Hf": 0.33}, "Y": {"effective_coordination_number": 5.55, "oxygen_bond_angstrom": 2.286, "share_of_its_oxygens_on_Si": 0.19, "share_of_its_oxygens_on_Hf": 0.48}}, "Si_O_Si_bridges": 45, "oxygens_on_one_Si": 6, "O_O_bonds": 0}, "structure_from_the_learned_potentials": {"cell_angstrom": [10.5, 10.5, 30.0], "elements": "O O O O O O O O O Si O O Si Si O Si Si Si O O O O O O O Si O O O O O Si O O O O O O O O O O Si Si Si O Si O O O Si O O O Si Si O O Si Si Si O Si O Si Si O O Si O Si Si O Hf O O Hf Hf Hf O O Hf Hf O O O O Hf O O O O Hf Hf Hf Hf Hf O O O O Hf Hf O O O Hf O Hf O O O Hf Hf O O Hf O O Hf O Hf O O O Hf Hf O O O O O O Hf O O O O O O O O O O O O O Y Mo Mo O O O O Mo Y O O O O O O O O O Y Y O O Mo", "tags": "01101110110101000101001000100111001000011100110111111101000100000100111121112212122111121122111111222112222212221121222222121221111122122212111111111111111111111111111111", "positions_angstrom": [[2.528, 2.356, 7.801], [2.566, 7.924, 10.975], [9.569, 0.713, 10.564], [9.384, 2.866, 5.528], [2.604, 2.2, 12.588], [0.529, 5.449, 11.809], [8.893, 3.578, 14.732], [5.701, 1.542, 8.186], [4.071, 2.028, 10.32], [2.32, 8.608, 9.505], [9.777, 0.232, 5.797], [8.525, 6.144, 12.008], [1.121, 2.605, 8.574], [9.478, 1.787, 11.822], [4.651, 5.591, 5.258], [5.046, 5.304, 8.412], [5.757, 1.38, 6.573], [9.917, 9.76, 9.85], [10.267, 6.33, 7.613], [8.086, 1.552, 12.622], [6.161, 8.542, 7.915], [0.676, 4.146, 8.418], [0.796, 8.042, 15.524], [8.3, 8.687, 6.246], [2.06, 7.514, 8.399], [2.782, 2.344, 6.182], [10.292, 1.569, 16.547], [6.246, 7.569, 5.472], [6.214, 5.723, 7.38], [9.336, 8.594, 10.909], [1.046, 9.594, 9.675], [9.558, 5.033, 11.347], [2.756, 3.814, 5.494], [6.211, 10.37, 6.099], [6.632, 2.09, 10.55], [10.495, 1.789, 7.733], [9.468, 9.701, 8.252], [2.093, 6.323, 6.089], [4.251, 1.66, 5.96], [3.796, 9.171, 9.067], [1.473, 2.077, 10.11], [5.985, 8.845, 10.424], [6.706, 8.83, 6.418], [8.045, 3.649, 6.114], [3.031, 9.02, 12.087], [5.65, 2.827, 12.877], [3.29, 5.213, 6.077], [7.244, 8.423, 12.62], [9.446, 3.387, 11.487], [4.844, 6.678, 9.296], [1.528, 1.63, 13.711], [5.449, 4.019, 9.29], [5.894, 0.248, 12.323], [3.201, 4.827, 13.413], [1.117, 7.121, 7.127], [6.573, 1.689, 12.112], [1.428, 1.684, 5.533], [7.371, 4.934, 5.286], [9.78, 4.975, 8.379], [2.724, 1.582, 11.056], [6.162, 5.963, 5.775], [6.855, 2.518, 6.138], [9.676, 9.382, 6.681], [8.59, 4.231, 7.554], [10.389, 1.69, 6.101], [5.179, 8.277, 9.147], [3.717, 4.89, 7.607], [0.492, 8.458, 6.436], [5.961, 9.166, 11.996], [9.206, 5.318, 9.803], [5.431, 2.419, 9.518], [8.706, 7.768, 12.243], [3.517, 9.157, 24.742], [3.285, 4.229, 19.424], [0.141, 2.81, 20.817], [5.669, 3.184, 19.489], [1.768, 2.756, 24.312], [1.768, 8.005, 24.309], [10.419, 4.272, 19.395], [7.02, 6.716, 24.678], [3.418, 0.213, 20.963], [3.517, 5.341, 23.211], [5.268, 8.004, 24.31], [4.067, 2.706, 15.32], [4.78, 8.433, 17.636], [1.704, 2.909, 18.82], [7.035, 0.921, 21.05], [0.022, 0.092, 23.211], [0.146, 7.989, 20.412], [8.633, 10.292, 15.245], [0.016, 3.907, 24.735], [5.267, 9.472, 22.922], [1.761, 1.543, 20.555], [5.117, 1.394, 20.509], [3.637, 9.656, 18.801], [6.62, 8.672, 18.507], [7.095, 4.791, 19.24], [8.282, 8.656, 19.756], [0.019, 6.717, 24.678], [3.519, 1.467, 24.684], [1.769, 4.221, 22.92], [10.238, 9.572, 19.254], [9.03, 8.401, 15.646], [8.77, 9.476, 22.918], [1.77, 1.494, 22.73], [8.771, 6.746, 22.724], [8.768, 2.754, 24.305], [0.019, 9.159, 24.736], [8.857, 1.674, 20.625], [7.015, 3.905, 24.731], [5.265, 1.492, 22.724], [7.019, 1.466, 24.675], [8.84, 6.906, 20.652], [1.825, 6.78, 20.62], [5.268, 6.744, 22.726], [7.398, 7.72, 16.456], [5.266, 2.755, 24.305], [8.767, 4.224, 22.917], [8.774, 1.496, 22.722], [0.018, 5.34, 23.21], [1.771, 6.743, 22.727], [7.018, 0.089, 23.209], [10.434, 0.259, 21.035], [3.518, 3.908, 24.738], [2.78, 8.16, 19.677], [7.017, 5.341, 23.21], [3.518, 0.09, 23.215], [1.63, 5.445, 19.101], [6.71, 4.588, 17.292], [2.019, 8.651, 13.286], [3.403, 5.489, 21.001], [7.215, 10.297, 17.473], [1.771, 9.469, 22.918], [8.769, 8.007, 24.306], [6.307, 6.682, 18.851], [3.518, 6.716, 24.682], [0.018, 1.466, 24.682], [5.266, 4.222, 22.915], [7.274, 5.598, 21.109], [7.019, 9.157, 24.735], [3.431, 2.706, 20.762], [2.069, 0.374, 14.598], [10.482, 5.539, 21.097], [9.832, 9.159, 17.329], [1.535, 0.178, 18.939], [0.168, 1.401, 12.873], [9.564, 7.873, 13.626], [5.464, 2.828, 17.256], [8.587, 0.796, 16.814], [4.516, 3.81, 14.004], [5.472, 9.962, 19.613], [10.15, 4.1, 17.284], [4.525, 8.676, 12.6], [4.023, 1.291, 18.239], [10.339, 3.783, 15.565], [1.429, 6.395, 13.374], [2.619, 9.793, 16.828], [8.5, 3.325, 19.574], [7.558, 2.143, 16.482], [1.354, 2.778, 14.877], [3.457, 7.706, 15.265], [0.443, 5.351, 14.978], [4.088, 4.593, 17.638], [8.974, 5.765, 19.021], [5.51, 4.969, 14.795], [2.006, 1.494, 17.104], [5.436, 6.33, 16.844], [2.833, 10.492, 11.44], [9.141, 0.787, 18.794], [2.258, 8.949, 15.279]]}, "structure_after_r2SCAN": {"cell_angstrom": [10.5, 10.5, 30.0], "elements": "O O O O O O O O O Si O O Si Si O Si Si Si O O O O O O O Si O O O O O Si O O O O O O O O O O Si Si Si O Si O O O Si O O O Si Si O O Si Si Si O Si O Si Si O O Si O Si Si O Hf O O Hf Hf Hf O O Hf Hf O O O O Hf O O O O Hf Hf Hf Hf Hf O O O O Hf Hf O O O Hf O Hf O O O Hf Hf O O Hf O O Hf O Hf O O O Hf Hf O O O O O O Hf O O O O O O O O O O O O O Y Mo Mo O O O O Mo Y O O O O O O O O O Y Y O O Mo", "tags": "01101110110101000101001000100111001000011100110111111101000100000100111121112212122111121122111111222112222212221121222222121221111122122212111111111111111111111111111111", "positions_angstrom": [[2.528, 2.356, 7.801], [2.585, 7.984, 10.988], [9.599, 0.755, 10.54], [9.384, 2.866, 5.528], [2.688, 2.325, 12.477], [0.562, 5.535, 11.774], [9.142, 4.062, 14.423], [5.701, 1.542, 8.186], [4.108, 2.068, 10.248], [2.338, 8.622, 9.498], [9.777, 0.232, 5.797], [8.568, 6.22, 12.002], [1.121, 2.605, 8.574], [9.533, 1.857, 11.787], [4.651, 5.591, 5.258], [5.046, 5.304, 8.412], [5.757, 1.38, 6.573], [9.953, 9.805, 9.834], [10.267, 6.33, 7.613], [8.145, 1.644, 12.599], [6.161, 8.542, 7.915], [0.676, 4.146, 8.418], [0.951, 8.261, 15.54], [8.3, 8.687, 6.246], [2.06, 7.514, 8.399], [2.782, 2.344, 6.182], [10.473, 2.119, 16.342], [6.246, 7.569, 5.472], [6.214, 5.723, 7.38], [9.386, 8.629, 10.859], [1.082, 9.635, 9.635], [9.594, 5.096, 11.341], [2.756, 3.814, 5.494], [6.211, 10.37, 6.099], [6.698, 2.118, 10.51], [10.495, 1.789, 7.733], [9.468, 9.701, 8.252], [2.093, 6.323, 6.089], [4.251, 1.66, 5.96], [3.821, 9.163, 9.06], [1.489, 2.089, 10.089], [6.046, 8.849, 10.406], [6.706, 8.83, 6.418], [8.045, 3.649, 6.114], [3.106, 9.104, 12.067], [5.711, 2.912, 12.816], [3.29, 5.213, 6.077], [7.334, 8.511, 12.607], [9.499, 3.446, 11.421], [4.849, 6.676, 9.3], [1.603, 1.826, 13.618], [5.496, 4.039, 9.278], [5.97, 0.31, 12.277], [3.336, 5.047, 13.22], [1.117, 7.121, 7.127], [6.633, 1.766, 12.087], [1.428, 1.684, 5.533], [7.371, 4.934, 5.286], [9.78, 4.975, 8.379], [2.777, 1.634, 11.002], [6.162, 5.963, 5.775], [6.855, 2.518, 6.138], [9.676, 9.382, 6.681], [8.59, 4.231, 7.554], [10.389, 1.69, 6.101], [5.202, 8.273, 9.16], [3.717, 4.89, 7.607], [0.492, 8.458, 6.436], [6.041, 9.227, 11.969], [9.206, 5.358, 9.792], [5.484, 2.441, 9.504], [8.786, 7.836, 12.216], [3.735, 9.758, 24.514], [3.467, 4.799, 19.149], [0.369, 3.388, 20.559], [5.893, 3.729, 19.236], [1.986, 3.358, 24.084], [1.986, 8.606, 24.081], [10.612, 4.84, 19.146], [7.238, 7.317, 24.45], [3.631, 0.804, 20.732], [3.735, 5.942, 22.983], [5.486, 8.606, 24.082], [4.117, 3.005, 15.248], [4.989, 9.008, 17.452], [1.901, 3.464, 18.514], [7.252, 1.51, 20.82], [0.239, 0.693, 22.983], [0.375, 8.55, 20.151], [8.851, 10.693, 15.056], [0.234, 4.508, 24.507], [5.485, 10.073, 22.694], [1.974, 2.128, 20.321], [5.339, 1.976, 20.295], [3.847, 10.209, 18.646], [6.791, 9.194, 18.388], [7.296, 5.359, 19.03], [8.498, 9.218, 19.555], [0.237, 7.319, 24.45], [3.737, 2.068, 24.456], [1.986, 4.822, 22.692], [10.456, 10.146, 19.062], [9.26, 8.81, 15.528], [8.988, 10.077, 22.69], [1.988, 2.095, 22.502], [8.989, 7.348, 22.496], [8.986, 3.356, 24.077], [0.237, 9.76, 24.508], [9.065, 2.252, 20.411], [7.233, 4.506, 24.503], [5.483, 2.094, 22.496], [7.237, 2.067, 24.447], [9.075, 7.47, 20.442], [2.035, 7.32, 20.4], [5.486, 7.345, 22.498], [7.612, 8.202, 16.304], [5.484, 3.356, 24.077], [8.985, 4.825, 22.689], [8.992, 2.097, 22.494], [0.235, 5.942, 22.982], [1.988, 7.344, 22.498], [7.236, 0.69, 22.981], [10.643, 0.843, 20.803], [3.736, 4.509, 24.509], [3.016, 8.718, 19.529], [7.235, 5.942, 22.982], [3.736, 0.691, 22.987], [1.813, 6.016, 18.843], [6.936, 5.152, 17.069], [2.123, 8.798, 13.289], [3.606, 6.041, 20.738], [7.385, 10.768, 17.252], [1.989, 10.07, 22.69], [8.987, 8.609, 24.078], [6.435, 7.212, 18.645], [3.736, 7.317, 24.454], [0.236, 2.067, 24.453], [5.484, 4.823, 22.687], [7.484, 6.193, 20.876], [7.236, 9.758, 24.507], [3.637, 3.286, 20.483], [2.168, 0.576, 14.486], [10.696, 6.108, 20.864], [10.04, 9.735, 17.131], [1.749, 0.735, 18.734], [0.25, 1.492, 12.798], [9.731, 8.002, 13.533], [5.696, 3.4, 17.017], [8.758, 1.224, 16.615], [4.6, 4.022, 13.871], [5.694, 10.515, 19.452], [10.044, 4.573, 17.111], [4.603, 8.732, 12.552], [4.24, 1.813, 18.0], [10.453, 4.045, 15.484], [1.453, 6.585, 13.308], [2.742, 10.17, 16.729], [8.692, 3.905, 19.412], [7.756, 2.586, 16.233], [1.497, 3.036, 14.678], [3.678, 8.057, 15.295], [0.903, 5.502, 15.02], [4.302, 5.148, 17.379], [9.168, 6.347, 18.797], [5.641, 5.149, 14.638], [2.287, 1.974, 16.86], [5.63, 6.883, 16.625], [2.908, 10.552, 11.383], [9.302, 1.333, 18.567], [2.397, 9.212, 15.263]]}, "run_times": ["melt and quench of 2 cells with the learned potential PET-MAD, 64 runs (170 atoms): 2,051 to 5,493 s each on 4 vCPUs (AMD EPYC, Intel Xeon).", "r²SCAN relaxation, 128 runs (170 atoms): 131 to 1,350 s each on 16 vCPUs (AMD EPYC, Intel Xeon).", "HSE06 single point, 4 runs (170 atoms): 487 to 845 s each on 16 vCPUs (AMD EPYC, Intel Xeon)."]}